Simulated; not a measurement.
{"formula": "LaIr5", "space_group": "P6/mmm", "property": "phonon-limited electrical resistivity", "method": {"name": "An attempt at harmonic phonons and their coupling to the electrons by linear response in r²SCAN, without spin–orbit coupling", "program": "dft", "known_error": "In our tests, several metals that have been made had an imaginary phonon in PBEsol, and of the 48 that didn't, three had one in r²SCAN."}, "notes": ["The remaining notes are on the crystal's structure and ground state.", "A real form can lie above another if it is made at high pressure or temperature. DFT can also misrank two forms, as r²SCAN puts rutile above anatase, and hcp Co above bcc."], "caution": "The crystal's structure or ground state is in some doubt; see the notes after the results.", "values": {"resistivity_300K_microohm_cm": null}, "structure": {"cell": {"a": 5.353, "c": 4.303}, "sites": [["La", "1a", 0, 0, 0], ["Ir", "2c", "1/3", "2/3", 0], ["Ir", "3g", 0.5, 0, 0.5]], "relaxed_in": "r²SCAN", "starting_structure": "a measured one from the Crystallography Open Database"}, "ground_state": {"method": "r²SCAN", "program": "dft", "energy_above_hull_meV_per_atom": 81, "magnetic_order": "none"}, "notes_on_the_results": {"notes": ["No value is given. In r²SCAN it has an imaginary harmonic phonon, of 10.6i meV at q = (0, 0, 0.33) in the reciprocal axes of the cell that is given. The crystal may distort, or be held by its atoms' own motion, or the functional may be wrong. Over the two modes of that frequency, Ir has 100% of the atoms' mean square displacement. That displacement is 77% in the plane of a and b and 23% along c. Of the mean square motion between Ir and its nearest neighbours (Ir), 3% is along the bonds and the rest across them. Spin–orbit coupling is left out, which may matter with Ir.", "The remaining notes are on the crystal's structure and ground state.", "Another structure of this formula, one built by analogy with a form of LaCo₅, in space group Imma, lies 79 meV per atom below the crystal."]}, "run_times": {"this_property": ["r²SCAN single point, 2 runs (6 atoms): 6 s (150 k-points) and 10 s (972 k-points) on 4 vCPUs (AMD EPYC).", "r²SCAN relaxation (6 atoms, 441 k-points, 3 steps): 9 s on 4 vCPUs (AMD EPYC).", "r²SCAN DFPT electron–phonon coupling with its ground state, Boltzmann resistivity and Eliashberg equations, stopped early after an imaginary phonon (6 atoms, 9×9×9 k-mesh, 3×3×3 q-mesh): 2.7 min on 60 vCPUs (Intel Xeon).", "Together these used 2.8 vCPU-hours."]}}